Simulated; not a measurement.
{"material": "AlN with Mg on 8.33% of the cation sites and Si on 8.33% of the cation sites, as a (0001) film at +2% biaxial strain", "series": ["AlN with 4 Mg on cation sites and 4 X on cation sites, in a cell of 48 formula units, as a film at +2% strain: the element X changes", "AlN with 4 Mg on cation sites and 4 Si on cation sites, in a cell of 48 formula units, as a film: the strain changes", "AlN with 4 X on cation sites and 4 Si on cation sites, in a cell of 48 formula units, as a film at +2% strain: the element X changes", "AlN with n Mg on cation sites and n Si on cation sites, in a cell of 48 formula units, as a film at +2% strain: the number n changes"], "method": "Plane-wave PAW DFT in our DFT code, with static nuclei, in a neutral periodic cell of 48 formula units, Al40Mg4Si4N48. Structures were searched with the learned potential PET-MAD, which also proposed the steps, and relaxed on r²SCAN+rVV10's forces at the k-point (¼, ¼, ¼). Values in r²SCAN, PBEsol and LDA are each relaxed again in that functional, on its own lattice, and HSE06's are single points on the r²SCAN+rVV10 structures. Energies, gaps and charges are taken on four k-points that include Γ, after a search for lower electronic states, which also tries spin in the main method, and in the others if the gap is narrow. A gap is between the last filled and the first empty level there, a defect's included. The smooth cutoff is centred at 570 eV, or 510 eV in HSE06. The film is a bulk cell with no surfaces, whose plane is held at this strain from the same composition's stress-free wurtzite phase (positive is tensile). Its height is free. The cations are in one fixed quasi-random arrangement. Coordinations are Hoppe's effective ones, with their weighted bond lengths. The layered structure is the wurtzite's own cell, relaxed with each column's mean buckling held at zero, so it needn't be a minimum. Two cells' levels are lined up by the mean electrostatic potential at their N atoms. There is no vibrational, surface or interface energy.", "known_errors": ["The checks against measurements give mean differences, for r²SCAN+rVV10 unless another method is named. Our marks were set beforehand. A value's is in brackets, and changes between compositions or stresses have to be within 50% of their size, with 80% going the right way.", "The lattice constant a, against AlScN and GaScN films: 0.8% off on 13 values (mark 1%); the changes are 31% off; 9 of 9 go the right way. This met our marks.", "The ratio c/a, against AlScN, AlBN, GaScN and ZnMgO films: 0.9% off on 20 values (mark 1.5%); the changes are 33% off; 12 of 12 go the right way. This met our marks.", "The HSE06 gap, against AlScN, AlBN, AlYN and ZnMgO films: 12% off on 13 values (mark 10%); the changes are 39% off; 7 of 8 go the right way. This missed our marks.", "The dopant's share past which rock salt is lower than wurtzite, against where it first appears in films: 33% off on 4 values (mark 25%). This missed our marks. It's 49% against 35 to 40% in AlScN, 37% against 58% in ZnMgO, and 19% against 30% in AlCrN.", "Other dopants weren't checked, nor the effects of vacancies or strain.", "VASP's r²SCAN+rVV10 differs by 1% on 7 energies (of 339 meV per formula unit on average).", "In undoped crystals, on 33 energies (of 350 meV per formula unit on average), the differences from the RPA are 3% for r²SCAN+rVV10, 5% for r²SCAN, 9% for PBEsol, 6% for LDA and 4% for HSE06.", "A doped cell's stress-free phases are searched twice, the second time harder. So a lower form may remain.", "Another quasi-random arrangement of the dopants changed 36 energies between phases by 5% on average, and 27 meV per formula unit at most."], "energy_over_the_wurtzite_phase_meV_per_formula_unit": {"layered hexagonal (held flat)": {"r²SCAN+rVV10": 276.0, "r²SCAN": 284.4, "PBEsol": 242.3, "LDA": 241.6, "HSE06": 274.5, "methods_agree_on_the_sign": "yes"}}, "lowest_of_these": {"r²SCAN+rVV10": "wurtzite", "r²SCAN": "wurtzite", "PBEsol": "wurtzite", "LDA": "wurtzite", "HSE06": "wurtzite"}, "changes": {"from": "AlN with Mg on 8.33% of the cation sites and Si on 8.33% of the cation sites, as a (0001) film at 0% biaxial strain", "the layered hexagonal (held flat) phase's energy over the wurtzite phase's, in meV per formula unit": {"r²SCAN+rVV10": -144.6, "r²SCAN": -142.1, "PBEsol": -140.1, "LDA": -146.1, "HSE06": -143.2, "methods_agree_on_the_sign": "yes"}, "the wurtzite phase's gap, in eV": {"r²SCAN+rVV10": -0.34, "r²SCAN": -0.34, "PBEsol": -0.32, "LDA": -0.33, "HSE06": -0.35, "methods_agree_on_the_sign": "yes"}, "the wurtzite phase's last filled and first empty levels, in eV": {"HSE06": [0.16, -0.19]}}, "phases": {"wurtzite": {"search": "PET-MAD relaxed 17 starts, of which 17 kept this phase, and r²SCAN+rVV10 refined 1.", "r²SCAN+rVV10": {"a_A": 3.171, "c_A": 4.92, "c_over_a": 1.551, "mean_u": 0.3874, "least_and_most_buckling_of_a_column_A": [0.45, 0.64], "volume_per_cation_site_A3": 21.43, "by_element": {"Al": {"coordination": 3.9, "bond_A": 1.904, "bader_charge_e": 2.5}, "Mg": {"coordination": 4.0, "bond_A": 2.048, "bader_charge_e": 1.7}, "Si": {"coordination": 3.9, "bond_A": 1.793, "bader_charge_e": 3.12}, "N": {"coordination": 3.8, "bond_A": 1.898, "bader_charge_e": -2.48}}, "mean_stress_in_the_plane_GPa": 8.5}, "r²SCAN": {"a_A": 3.175, "c_A": 4.93}, "PBEsol": {"a_A": 3.181, "c_A": 4.926}, "LDA": {"a_A": 3.156, "c_A": 4.886}, "gap_eV": {"r²SCAN+rVV10": 3.84, "r²SCAN": 3.85, "PBEsol": 3.15, "LDA": 3.39, "HSE06": 4.61}}, "layered hexagonal (held flat)": {"r²SCAN+rVV10": {"a_A": 3.171, "c_A": 4.297, "c_over_a": 1.355, "mean_u": 0.5, "least_and_most_buckling_of_a_column_A": [0.0, 0.0], "volume_per_cation_site_A3": 18.71, "by_element": {"Al": {"coordination": 4.0, "bond_A": 1.873, "bader_charge_e": 2.53}, "Mg": {"coordination": 4.3, "bond_A": 1.984, "bader_charge_e": 1.7}, "Si": {"coordination": 4.0, "bond_A": 1.783, "bader_charge_e": 3.18}, "N": {"coordination": 3.9, "bond_A": 1.869, "bader_charge_e": -2.51}}, "mean_stress_in_the_plane_GPa": -20.2}, "r²SCAN": {"a_A": 3.175, "c_A": 4.307}, "PBEsol": {"a_A": 3.181, "c_A": 4.302}, "LDA": {"a_A": 3.156, "c_A": 4.258}, "gap_eV": {"r²SCAN+rVV10": 3.78, "r²SCAN": 3.78, "PBEsol": 3.09, "LDA": 3.24, "HSE06": 4.49}, "last_filled_and_first_empty_levels'_shifts_from_the_wurtzite_phase_eV": {"HSE06": [0.95, 0.83]}}}, "r²SCAN+rVV10_structure_of_the_wurtzite_phase": {"cell_A": [[9.514, 0.0, 0.0], [0.0, 10.986, 0.0], [0.0, 0.0, 9.841]], "fractional_positions": {"Al": "0.9994 0.9983 0.9994; 0.1674 0.2492 0.9978; 0.0015 0.1676 0.2495; 0.1651 0.4145 0.2496; 0.0009 0.9992 0.5010; 0.1689 0.2492 0.5022; 0.9989 0.1672 0.7507; 0.1664 0.4154 0.7476; 0.0000 0.4989 0.9963; 0.1704 0.7487 0.9980; 0.9983 0.6642 0.2511; 0.1674 0.9178 0.2511; 0.0012 0.5022 0.5027; 0.1589 0.7523 0.5025; 0.9998 0.6681 0.7514; 0.1652 0.9174 0.7526; 0.3339 0.9975 0.9968; 0.5009 0.2528 0.9998; 0.3334 0.1674 0.2500; 0.4978 0.4165 0.2467; 0.4963 0.2481 0.5028; 0.3349 0.1627 0.7516; 0.3329 0.5022 0.0000; 0.4979 0.7457 0.9956; 0.5034 0.9210 0.2514; 0.5053 0.7521 0.5005; 0.4995 0.9151 0.7530; 0.8319 0.2538 0.9965; 0.6639 0.1676 0.2516; 0.6660 0.9991 0.5019; 0.8331 0.2474 0.5008; 0.6652 0.1678 0.7508; 0.8338 0.4182 0.7490; 0.6676 0.5009 0.9959; 0.8329 0.7498 0.9967; 0.8300 0.9208 0.2533; 0.6661 0.5011 0.5010; 0.8357 0.7524 0.5019; 0.6697 0.6681 0.7487; 0.8357 0.9167 0.7512", "Mg": "0.3329 0.9996 0.4999; 0.5003 0.4160 0.7486; 0.3331 0.6686 0.7458; 0.6675 0.0010 0.9941", "Si": "0.3333 0.6613 0.2524; 0.3306 0.4971 0.5014; 0.8357 0.4170 0.2530; 0.6693 0.6646 0.2540", "N": "0.9982 0.0001 0.1936; 0.1658 0.2521 0.1916; 0.0004 0.1688 0.4416; 0.1724 0.4227 0.4417; 0.9998 0.0033 0.6937; 0.1654 0.2492 0.6949; 0.9984 0.1679 0.9458; 0.1676 0.4175 0.9439; 0.9903 0.4944 0.1961; 0.1778 0.7408 0.1985; 0.9972 0.6640 0.4407; 0.1548 0.9098 0.4377; 0.0002 0.4998 0.6932; 0.1537 0.7558 0.6904; 0.0011 0.6646 0.9493; 0.1649 0.9148 0.9492; 0.3341 0.9989 0.1944; 0.5002 0.2528 0.1953; 0.3316 0.1790 0.4378; 0.4911 0.4249 0.4427; 0.3317 0.9974 0.7079; 0.4988 0.2389 0.6903; 0.3339 0.1677 0.9472; 0.4992 0.4212 0.9616; 0.3297 0.5076 0.1983; 0.5018 0.7321 0.2005; 0.3331 0.6562 0.4358; 0.5106 0.9093 0.4384; 0.3214 0.4949 0.6730; 0.5135 0.7529 0.6868; 0.3326 0.6641 0.9535; 0.4907 0.9066 0.9457; 0.6681 0.0031 0.2029; 0.8322 0.2641 0.1960; 0.6664 0.1697 0.4438; 0.8341 0.4169 0.4324; 0.6689 0.0003 0.6970; 0.8344 0.2528 0.6916; 0.6673 0.1812 0.9413; 0.8343 0.4199 0.9427; 0.6789 0.5047 0.2007; 0.8218 0.7444 0.1965; 0.6698 0.6646 0.4316; 0.8341 0.9166 0.4454; 0.6794 0.5062 0.6868; 0.8349 0.7498 0.6926; 0.6675 0.6655 0.9441; 0.8456 0.9091 0.9412"}}, "run_times": ["one phase's search with PET-MAD, and its r²SCAN+rVV10 relaxations in our DFT code, 2 runs (96 atoms): 131 to 219 s each on 8 vCPUs (AMD EPYC).", "one phase's r²SCAN+rVV10 relaxations in our DFT code as a clamped film, with starts and steps from PET-MAD (96 atoms): 101 s on 8 vCPUs (Intel Xeon).", "one route's r²SCAN+rVV10 relaxations and elastic bands in our DFT code, with starts and steps from PET-MAD (96 atoms): 481 s on 8 vCPUs (AMD EPYC 9755).", "r²SCAN+rVV10 single points in our DFT code, with a search for lower electronic states and Bader charges (96 atoms): 275 s on 8 vCPUs (AMD EPYC 9755).", "the phases, bands and saddle relaxed again in r²SCAN, in our DFT code, with steps from PET-MAD (96 atoms): 312 s on 8 vCPUs (AMD EPYC 9755).", "r²SCAN single points in our DFT code, with a search for lower electronic states (96 atoms): 58 s on 8 vCPUs (AMD EPYC 9755).", "the phases, bands and saddle relaxed again in PBEsol, in our DFT code, with steps from PET-MAD (96 atoms): 289 s on 8 vCPUs (AMD EPYC 9755).", "PBEsol single points in our DFT code, with a search for lower electronic states (96 atoms): 47 s on 8 vCPUs (AMD EPYC 9755).", "the phases, bands and saddle relaxed again in LDA, in our DFT code, with steps from PET-MAD (96 atoms): 257 s on 8 vCPUs (AMD EPYC 9755).", "LDA single points in our DFT code, with a search for lower electronic states (96 atoms): 52 s on 8 vCPUs (AMD EPYC 9755).", "HSE06 single points in our DFT code, with a search for lower electronic states (96 atoms): 23 s on one H100."]}